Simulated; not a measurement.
{"formula": "MgRuO4", "space_group": "Pnc2", "property": "relaxed structure and formation energy", "method": {"name": "r²SCAN", "program": "dft", "known_error": "On oxides and halides in our tests, it missed measured formation enthalpies by 0.07 eV per atom and volumes by 1% on average. Its competing phases and elements may have used one too. Put on one zero, their energies agreed within 0.13 meV per atom in nine of ten, but about one magnetic run in fifty ended in another state."}, "notes": ["A learned potential took the relaxation's first steps, and DFT finished it. No distortion of lower symmetry was looked for, except any that an order of spins or orbitals brings, so the crystal may be unstable against one.", "The hull is built from a list of measured and predicted phases of these elements, in the same method. Most of those were relaxed by a learned potential and then loosely by DFT, which in a few left the potential's cell as it was.", "In our tests the cohesive energies of 22 transition metals missed by 0.4 eV per atom on average, and a compound carries its elements' errors in proportion.", "A label such as O1 counts that element's sites, in the structure's order.", "The formation energy is relative to hcp Mg, hcp Ru and O₂ molecules.", "Our list of phases has no other structure of this formula, so none was compared.", "Without a U, r²SCAN can turn an insulating oxide or halide with moments into a metal.", "The calculation leaves out spin–orbit coupling, which is strong on Ru, and can change or remove the moments, and with them the order and any gap.", "r²SCAN can give a metal moments that are too large, or that the real one lacks, and can choose the wrong order."], "caution": "Some of these results are doubtful; see the notes after them.", "values": {"formation_energy_eV_per_atom": -1.569, "energy_above_hull_meV_per_atom": 76, "cohesive_energy_eV_per_atom": 4.8, "band_gap_eV": 0.0, "states_at_fermi_level_per_eV_per_atom": 0.28, "unenhanced_sommerfeld_coefficient_mJ_per_K2_per_mol_of_atoms": 0.65, "density_g_per_cm3": 4.97, "volume_Å3_per_atom": 10.54, "magnetic_order": "antiferromagnetic", "kind_of_order_is_decided_in_this_method": true, "net_moment_μB_per_formula_unit": 0.0, "dimensions_of_bonding": 3, "is_polar": true, "nearest_neighbours_Å": {"Ru–O": 1.84, "Mg–O": 2.01}, "neighbours": {"Mg": "6 O (2 at 2.01, 2 at 2.08 and 2 at 2.09 Å) [MgO₆ octahedron, angles 76 to 107°]", "Ru": "6 O (2 at 1.84, 2 at 1.90 and 2 at 2.00 Å) [RuO₆ octahedron, angles 84 to 95°]", "O1": "1 Ru at 1.84 Å and 2 Mg at 2.01 and 2.08 Å", "O2": "2 Ru at 1.90 and 2.00 Å and 1 Mg at 2.09 Å"}, "shortest_distances_of_other_pairs_Å": {"Mg–Ru": 3.07, "Mg–Mg": 3.58, "Ru–Ru": 3.58}, "lowest_mixture_of_other_formulas": [{"formula": "MgRu2O6", "space_group": "P4_2/mnm", "share_of_atoms": 0.75, "formation_energy_eV_per_atom": -1.529, "structure_is_from": "OQMD"}, {"formula": "MgO", "space_group": "Fm-3m", "share_of_atoms": 0.167, "formation_energy_eV_per_atom": -2.973, "structure_is_from": "the Materials Project"}, {"formula": "O2", "space_group": "C2/m", "share_of_atoms": 0.083, "formation_energy_eV_per_atom": -0.028, "structure_is_from": "the Materials Project"}], "energy_above_that_mixture_meV_per_atom": 76}, "structure": {"cell": {"a": 5.055, "b": 4.494, "c": 5.57}, "sites": [["Mg", "2a", 0, 0, 0], ["Ru", "2b", 0.5, 0, 0.3114], ["O", "4c", 0.1896, 0.2097, 0.2848], ["O", "4c", 0.3478, 0.744, 0.5444]], "relaxed_in": "r²SCAN", "before_relaxation": {"source": "a calculated one from the Alexandria database", "space_group": "Pnc2", "cell": {"a": 5.132, "b": 4.553, "c": 5.614}, "sites": [["Mg", "2a", 0, 0, 0], ["Ru", "2b", 0.5, 0, 0.308], ["O", "4c", 0.1905, 0.2122, 0.2843], ["O", "4c", 0.3477, 0.7434, 0.5426]]}}, "notes_on_the_results": {"notes": ["The states at the Fermi level are averaged over about 0.1 eV. Its bands overlap so little that this average may be what gives it most of them, so they and the Sommerfeld coefficient are only rough.", "Through its 6 O, Mg shares edges with 2 Ru, and corners with 4 Mg (Mg–O–Mg 122°) and 4 Ru. Through its 6 O, Ru shares edges with 2 Mg, and corners with 4 Mg and 4 Ru (Ru–O–Ru 133°).", "It has no gap, as the valence and conduction bands overlap, by at least 0.16 eV."]}, "run_times": {"relaxation_and_ground_state": ["The learned potential PET-MAD, first guess at the structure, which DFT may not use (12 atoms): 10 s on 4 vCPUs (Intel Xeon).", "r²SCAN single point, 6 runs (12 atoms): from 11 s (240 k-points, light settings) to 25 s (240 k-points, spin-polarised, light settings) on 4 vCPUs (AMD EPYC), summing to 1.9 min.", "r²SCAN single point, 11 runs (spin-polarised): from 10 s (12 atoms, 240 k-points, light settings) to 25 s (12 atoms, 672 k-points) on 16 vCPUs, summing to 3.0 min.", "r²SCAN relaxation, 2 runs (12 atoms, 300 k-points, spin-polarised): 16 s (6 steps) and 26 s (7 steps) on 16 vCPUs (AMD EPYC).", "r²SCAN single point with band energies, 3 runs (12 atoms, 672 k-points, spin-polarised): from 29 s (bands at 65 k-points) to 42 s (bands at 491 k-points) on 16 vCPUs (AMD EPYC), summing to 1.7 min.", "Together these used 94 vCPU-minutes."]}}